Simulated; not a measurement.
{"formula": "Ta3FeRu2", "space_group": "Cmmm", "property": "altermagnetism and spin splitting", "method": {"name": "r²SCAN", "program": "dft", "known_error": "Its classing of a given order agreed with a second analysis for all 137 antiferromagnets in our tests, so it is as sure as the calculated order and structure."}, "notes": ["The values leave out spin–orbit coupling.", "The remaining notes are on the crystal's structure and ground state.", "r²SCAN puts the magnetic metals Cr, Fe and Co too low in energy beside many of their compounds, so one that has been made can seem unstable, most of all where that element is among its competing phases.", "r²SCAN can give a metal moments that are too large, or that the real one lacks, and can choose the wrong order."], "caution": "The crystal's structure or ground state is in some doubt; see the notes after the results.", "structure": {"cell": {"a": 4.396, "b": 13.212, "c": 6.344}, "sites": [["Ta", "4k", 0, 0, 0.2459], ["Ta", "8n", 0, 0.33, 0.24], ["Fe", "4i", 0, 0.1638, 0], ["Ru", "2b", 0.5, 0, 0], ["Ru", "2c", 0.5, 0, 0.5], ["Ru", "4j", 0, 0.1659, 0.5]], "relaxed_in": "r²SCAN", "starting_structure": "a calculated one from the Alexandria database"}, "values": {"is_altermagnet": false, "largest_spin_moment_within_a_sphere_μB": 2.2}, "ground_state": {"method": "r²SCAN", "program": "dft", "energy_above_hull_meV_per_atom": 23, "magnetic_order": "antiferromagnetic", "kind_of_order_is_decided_in_this_method": false}, "notes_on_the_results": {"notes": ["In the calculated order, spins are opposed in half of the Fe–Fe pairs at 3.16 Å and in none at 4.33 Å. The real crystal's pattern can be another.", "It isn't an altermagnet, since a translation takes one spin's atoms to the other's, which makes the two spins' bands the same at every k-point. None of the orders that were searched is one.", "The remaining notes are on the crystal's structure and ground state.", "The magnetic order is undecided, since the lowest states are too close to rank with confidence."]}}